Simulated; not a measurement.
{"material": "amorphous SiO₂/largely crystalline HfO₂ with an oxide layer of 50% Mg and 50% Sr", "family": "dipole layers between amorphous silica and largely crystalline hafnia", "design": {"dopant": "Mg", "codopant": "Sr", "share": 50}, "added_cations_1e14_per_cm2": {"Mg": 3.63, "Sr": 3.63}, "method": "Learned potentials made this structure. NEP89 quenched the two films, and PET-MAD relaxed them, and then, with every mass set to 25 u, melted the middle of the stack at 5000 K, held it at 3200 K for 4.5 ps, cooled it to 1400 K in 9 ps and then to 100 K, and relaxed it. r²SCAN at 500 eV (PAW, Γ point, dipole correction) then relaxed it for up to 12 steps, towards 0.12 eV/Å. Atoms tagged 0 stayed where the potentials put them, and those tagged 2 moved as one body. The undoped stacks' and crystalline oxides' values were calculated beforehand in the DFT code, with the same PAW files. A threshold shift is the vacuum step of a blank, which is the same stack with a layer of HfO₂, less this stack's.", "check_against_measurements": "This method missed its check: for six elements, differences between mean shifts were 0.32 V off, where 0.25 was allowed and predicting no change gives 0.44. That supports a large change's direction, and not its size. The other quantities are unchecked. Measured with Sr alone, in other stacks: the most negative of five caps of unknown dose (Kirsch et al., Applied Physics Letters, 2008), whose shifts were 0.25 to 0.6 V in size (Sivasubramani et al., VLSI Symposium 2007).", "limits": "There is no silicon channel, gate metal or fixed charge, and the layer was put at the interface by hand. The potentials have no explicit long-range electrostatics. PET-MAD's energies favour large dipoles more than r²SCAN's do, so it probably exaggerates differences between layers. The slab's free faces can set its gap. The melt's height is fixed by an assumed volume for each oxide, which the added thickness mostly repeats.", "note": "This is one small glass. Its step scatters from glass to glass by 0.6 to 1.2 V, depending on the layer, so only the mean of many is a prediction. A state's shares are as the DFT code divides it among the atoms, and another division would give other shares.", "zero_of_the_shifts": "The blank only adds HfO₂ to HfO₂, which should shift nothing, yet its vacuum step lies 0.26 ± 0.05 V from that of the stack with no layer, for an unknown cause. So the zero of these shifts is unsure by about that much, and those from the blank were mostly more negative than the measured ones.", "threshold_shift_of_all_cells_V": {"mean": -0.717, "standard_error": 0.08, "cells": 128, "mean_from_the_stack_with_no_layer": -0.452}, "r2SCAN": {"vacuum_step_hafnia_less_silica_eV": -1.296, "slab_gap_eV": 3.935, "highest_filled_state_shares": {"O": 0.94, "Si": 0.0, "Hf": 0.05, "Mg": 0.0, "Sr": 0.0}, "lowest_empty_state_shares": {"O": 0.41, "Si": 0.0, "Hf": 0.59, "Mg": 0.0, "Sr": 0.0}, "threshold_shift_V": 0.242, "largest_force_left_eV_per_angstrom": 0.067, "dopants": {"Mg": {"effective_coordination_number": 4.3, "oxygen_bond_angstrom": 2.037, "share_of_its_oxygens_on_Si": 0.78, "share_of_its_oxygens_on_Hf": 0.39}, "Sr": {"effective_coordination_number": 5.31, "oxygen_bond_angstrom": 2.527, "share_of_its_oxygens_on_Si": 0.67, "share_of_its_oxygens_on_Hf": 0.61}}, "Si_O_Si_bridges": 39, "oxygens_on_one_Si": 18, "O_O_bonds": 0}, "structure_from_the_learned_potentials": {"cell_angstrom": [10.5, 10.5, 28.0], "elements": "O Si O O O Si Si Si Si O O Si O O Si O O Si O O O Si O O O O O Si Si Si O O O O O Si O Si O Si O O O Si Si O O O Si Si O O Si O Si O O O O O O Si O O Si O O O O O O Si Hf O O Hf O Hf O Hf O O Hf O Hf O O O O O Hf Hf Hf O O Hf O O O Hf O Hf O Hf O O O O Hf Hf Hf Hf O Hf O O O Hf O O O O O Hf O Hf O O O O Hf O O O O Hf O O O O O Hf O O O O Mg Mg Mg O Sr Mg Sr O O O Sr Sr O O", "tags": "0001011010000111101011011110001101000101110000011001111010000110010101112222112111222211111122212211222211112211122221122121221111122111212222111111111111111111", "positions_angstrom": [[9.705, 2.914, 5.154], [5.353, 4.503, 6.565], [2.316, 9.972, 5.678], [6.051, 3.922, 10.557], [0.91, 6.389, 7.494], [0.012, 6.924, 10.833], [3.69, 9.636, 10.91], [0.956, 6.766, 5.895], [1.305, 2.663, 15.835], [6.154, 0.969, 7.76], [7.594, 1.298, 5.592], [10.492, 2.656, 8.304], [0.578, 3.699, 7.209], [7.512, 8.849, 9.928], [5.181, 2.553, 10.778], [1.28, 7.152, 9.849], [2.408, 10.107, 9.961], [9.18, 1.547, 5.93], [5.099, 10.045, 9.985], [6.654, 5.392, 6.185], [3.78, 3.132, 11.44], [3.298, 6.955, 15.3], [1.204, 1.643, 8.682], [0.027, 8.201, 11.85], [6.923, 9.197, 14.098], [3.684, 0.13, 12.177], [0.117, 5.455, 11.587], [7.882, 5.614, 7.191], [3.874, 9.891, 6.215], [2.011, 6.292, 8.68], [3.619, 5.476, 14.686], [6.48, 6.346, 9.888], [5.508, 2.968, 6.048], [1.524, 3.711, 14.634], [10.183, 0.298, 5.581], [0.75, 9.684, 6.144], [4.953, 0.424, 5.512], [7.736, 7.401, 9.453], [9.308, 1.839, 7.529], [2.594, 4.262, 11.037], [10.342, 10.34, 10.205], [2.78, 5.4, 12.126], [0.666, 5.363, 5.072], [6.073, 1.426, 6.194], [3.725, 6.947, 6.377], [9.153, 5.271, 6.346], [5.13, 4.514, 8.186], [2.411, 4.87, 9.511], [10.262, 3.817, 11.239], [10.303, 4.247, 5.887], [4.221, 5.457, 5.92], [10.012, 3.455, 9.648], [1.091, 0.048, 9.138], [0.891, 0.154, 12.641], [6.322, 4.831, 9.268], [3.804, 10.355, 7.779], [9.225, 3.292, 12.269], [2.442, 7.147, 5.441], [4.506, 8.368, 6.14], [0.769, 9.697, 7.777], [0.193, 8.203, 5.678], [8.43, 9.913, 14.052], [8.743, 10.09, 12.384], [7.91, 7.113, 7.841], [4.909, 0.551, 8.729], [1.725, 7.155, 14.827], [7.689, 4.542, 8.412], [4.55, 1.975, 9.396], [3.37, 6.848, 7.974], [3.824, 8.12, 11.247], [9.108, 6.786, 10.08], [10.321, 9.848, 11.778], [0.78, 6.636, 22.489], [0.772, 2.633, 20.921], [0.78, 5.159, 21.106], [4.278, 1.382, 22.502], [0.605, 9.021, 16.872], [0.856, 8.051, 18.67], [2.53, 5.485, 22.922], [1.011, 2.427, 18.832], [0.359, 0.748, 18.234], [5.798, 6.676, 18.691], [6.027, 4.045, 21.395], [6.03, 0.233, 22.928], [0.776, 1.378, 22.501], [7.776, 10.412, 21.107], [6.05, 3.94, 19.252], [2.495, 3.851, 19.315], [0.36, 3.33, 17.023], [0.581, 1.236, 15.523], [4.479, 10.452, 18.447], [4.189, 3.007, 18.674], [7.778, 6.634, 22.492], [4.274, 7.882, 20.914], [0.778, 10.414, 21.1], [7.663, 2.486, 18.719], [2.527, 2.675, 22.876], [7.773, 2.635, 20.916], [3.656, 7.228, 16.854], [9.762, 0.095, 16.662], [6.03, 7.925, 22.869], [7.777, 1.383, 22.5], [4.279, 10.41, 21.113], [2.528, 4.043, 21.4], [9.559, 3.52, 19.198], [5.702, 1.53, 18.529], [4.789, 9.877, 16.579], [7.774, 3.752, 17.091], [6.028, 9.296, 21.397], [9.527, 9.299, 21.386], [5.987, 8.41, 15.742], [3.915, 3.496, 15.149], [8.314, 0.814, 14.847], [4.278, 6.629, 22.497], [2.522, 7.928, 22.867], [9.52, 2.679, 22.878], [7.774, 7.884, 20.907], [9.603, 4.969, 17.304], [2.829, 9.093, 19.081], [9.529, 5.49, 22.92], [4.277, 5.158, 21.106], [2.713, 2.599, 16.689], [9.528, 7.93, 22.857], [3.877, 7.308, 18.9], [4.274, 2.631, 20.917], [2.526, 9.296, 21.392], [5.719, 3.165, 14.506], [3.037, 1.317, 18.859], [3.264, 1.782, 14.224], [5.887, 9.197, 19.282], [7.61, 7.972, 18.753], [9.529, 0.235, 22.918], [6.028, 5.483, 22.92], [9.48, 8.749, 19.234], [9.603, 9.093, 14.812], [6.355, 5.249, 17.395], [2.523, 0.233, 22.921], [2.206, 6.549, 19.201], [7.777, 5.162, 21.104], [0.78, 7.884, 20.903], [6.025, 2.676, 22.871], [9.526, 4.047, 21.401], [4.7, 4.115, 17.02], [9.52, 5.495, 15.436], [7.567, 8.768, 16.945], [6.275, 6.446, 15.819], [7.056, 10.362, 10.913], [10.407, 7.41, 15.7], [2.346, 1.592, 12.455], [8.156, 6.127, 18.177], [8.211, 3.358, 14.416], [1.602, 5.417, 13.716], [4.878, 6.55, 12.437], [1.344, 3.232, 11.45], [0.234, 6.561, 17.556], [6.143, 1.524, 11.546], [5.435, 0.87, 13.834], [2.07, 9.864, 14.645], [8.337, 0.966, 17.778], [4.242, 8.026, 14.48]]}, "structure_after_r2SCAN": {"cell_angstrom": [10.5, 10.5, 28.0], "elements": "O Si O O O Si Si Si Si O O Si O O Si O O Si O O O Si O O O O O Si Si Si O O O O O Si O Si O Si O O O Si Si O O O Si Si O O Si O Si O O O O O O Si O O Si O O O O O O Si Hf O O Hf O Hf O Hf O O Hf O Hf O O O O O Hf Hf Hf O O Hf O O O Hf O Hf O Hf O O O O Hf Hf Hf Hf O Hf O O O Hf O O O O O Hf O Hf O O O O Hf O O O O Hf O O O O O Hf O O O O Mg Mg Mg O Sr Mg Sr O O O Sr Sr O O", "tags": "0001011010000111101011011110001101000101110000011001111010000110010101112222112111222211111122212211222211112211122221122121221111122111212222111111111111111111", "positions_angstrom": [[9.705, 2.914, 5.154], [5.353, 4.503, 6.565], [2.316, 9.972, 5.678], [6.032, 3.928, 10.552], [0.91, 6.389, 7.494], [-0.025, 6.955, 10.801], [3.658, 9.641, 10.893], [0.956, 6.766, 5.895], [1.111, 2.892, 15.527], [6.154, 0.969, 7.76], [7.594, 1.298, 5.592], [10.492, 2.656, 8.304], [0.578, 3.699, 7.209], [7.486, 8.848, 9.923], [5.159, 2.56, 10.747], [1.261, 7.148, 9.842], [2.387, 10.126, 9.946], [9.18, 1.547, 5.93], [5.085, 10.057, 9.99], [6.654, 5.392, 6.185], [3.735, 3.114, 11.368], [3.126, 7.19, 14.984], [1.204, 1.643, 8.682], [-0.059, 8.239, 11.8], [6.712, 9.376, 13.802], [3.631, 0.152, 12.143], [0.115, 5.5, 11.601], [7.882, 5.614, 7.191], [3.874, 9.891, 6.215], [2.011, 6.292, 8.68], [3.484, 5.713, 14.445], [6.462, 6.345, 9.877], [5.508, 2.968, 6.048], [1.399, 3.947, 14.351], [10.183, 0.298, 5.581], [0.75, 9.684, 6.144], [4.953, 0.424, 5.512], [7.717, 7.391, 9.44], [9.308, 1.839, 7.529], [2.586, 4.252, 10.948], [10.3, 10.346, 10.132], [2.794, 5.425, 11.979], [0.666, 5.363, 5.072], [6.073, 1.426, 6.194], [3.725, 6.947, 6.377], [9.153, 5.271, 6.346], [5.13, 4.514, 8.186], [2.378, 4.839, 9.423], [10.246, 3.858, 11.188], [10.303, 4.247, 5.887], [4.221, 5.457, 5.92], [9.998, 3.506, 9.602], [1.078, 0.054, 9.122], [0.817, 0.194, 12.559], [6.321, 4.829, 9.262], [3.804, 10.355, 7.779], [9.176, 3.335, 12.176], [2.442, 7.147, 5.441], [4.506, 8.368, 6.14], [0.769, 9.697, 7.777], [0.193, 8.203, 5.678], [8.226, 10.061, 13.854], [8.664, 10.177, 12.23], [7.91, 7.113, 7.841], [4.909, 0.551, 8.729], [1.556, 7.355, 14.55], [7.689, 4.542, 8.412], [4.542, 1.984, 9.359], [3.37, 6.848, 7.974], [3.8, 8.112, 11.145], [9.072, 6.748, 10.072], [10.251, 9.887, 11.705], [0.56, 6.938, 22.132], [0.551, 2.936, 20.564], [0.559, 5.461, 20.748], [4.058, 1.684, 22.144], [0.51, 9.287, 16.552], [0.656, 8.331, 18.334], [2.309, 5.787, 22.564], [0.828, 2.693, 18.477], [0.169, 0.994, 17.947], [5.603, 6.958, 18.332], [5.807, 4.347, 21.038], [5.81, 0.536, 22.571], [0.556, 1.681, 22.144], [7.556, 10.714, 20.75], [5.833, 4.235, 18.902], [2.283, 4.144, 18.969], [0.133, 3.577, 16.68], [0.366, 1.474, 15.244], [4.262, 10.741, 18.084], [3.97, 3.285, 18.338], [7.558, 6.937, 22.135], [4.054, 8.184, 20.557], [0.558, 10.716, 20.743], [7.451, 2.772, 18.377], [2.306, 2.978, 22.518], [7.553, 2.937, 20.558], [3.557, 7.549, 16.51], [9.572, 0.324, 16.393], [5.81, 8.227, 22.512], [7.557, 1.685, 22.142], [4.059, 10.712, 20.755], [2.308, 4.345, 21.042], [9.334, 3.824, 18.849], [5.487, 1.813, 18.154], [4.519, 10.199, 16.189], [7.561, 4.02, 16.744], [5.807, 9.599, 21.04], [9.307, 9.602, 21.028], [5.726, 8.611, 15.448], [3.707, 3.734, 14.861], [8.099, 0.976, 14.616], [4.058, 6.932, 22.139], [2.301, 8.23, 22.509], [9.3, 2.981, 22.52], [7.553, 8.187, 20.55], [9.404, 5.228, 16.974], [2.626, 9.383, 18.732], [9.309, 5.792, 22.562], [4.057, 5.461, 20.749], [2.477, 2.855, 16.454], [9.308, 8.232, 22.499], [3.695, 7.613, 18.572], [4.054, 2.933, 20.559], [2.306, 9.598, 21.034], [5.494, 3.421, 14.17], [2.83, 1.586, 18.56], [3.066, 1.937, 14.083], [5.647, 9.475, 18.923], [7.391, 8.234, 18.409], [9.309, 0.537, 22.56], [5.808, 5.785, 22.563], [9.257, 9.05, 18.847], [9.35, 9.246, 14.657], [6.153, 5.514, 17.049], [2.303, 0.535, 22.563], [2.031, 6.836, 18.83], [7.557, 5.464, 20.747], [0.56, 8.186, 20.546], [5.805, 2.978, 22.513], [9.306, 4.349, 21.043], [4.505, 4.366, 16.68], [9.374, 5.713, 15.103], [7.285, 9.053, 16.626], [6.094, 6.668, 15.434], [6.972, 10.326, 10.944], [10.251, 7.616, 15.388], [2.255, 1.602, 12.296], [7.939, 6.412, 17.791], [8.014, 3.504, 14.196], [1.409, 5.631, 13.406], [4.897, 6.565, 12.343], [1.31, 3.261, 11.372], [0.006, 6.827, 17.261], [6.106, 1.534, 11.527], [5.277, 1.046, 13.798], [2.064, 10.113, 14.624], [8.15, 1.262, 17.462], [4.056, 8.253, 14.149]]}, "run_times": ["melt and quench of 2 cells with the learned potential PET-MAD, 64 runs (160 atoms): 1,977 to 6,755 s each on 4 vCPUs (AMD EPYC, Intel Xeon).", "r²SCAN relaxation, 128 runs (160 atoms): 87 to 1,146 s each on 16 vCPUs (AMD EPYC, Intel Xeon).", "HSE06 single point, 4 runs (160 atoms): 406 to 487 s each on 16 vCPUs (AMD EPYC)."]}